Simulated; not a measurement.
{"formula": "Cs2KGaAs2", "space_group": "Ibam", "property": "Bader charges", "method": {"name": "r²SCAN+rVV10, with Bader's analysis of the density", "program": "our DFT code", "known_error": "In our tests on over 100 crystals, our DFT code's and VASP's mean charges of an element differed by 0.01 e in the median, and by about 0.3 e at most, in perchlorates, where our DFT code's match a calculation with all the electrons."}, "notes": ["A Bader charge is not an oxidation state: in a salt it's usually smaller, and in an alloy it also counts how the atoms share the space.", "Our own script averages the atoms' charges, and gives any maximum of the density on a bond between two like atoms of a non-metal or metalloid to those atoms.", "The remaining notes are on the crystal's structure and ground state.", "The gap in r²SCAN+rVV10 is typically 20 to 30% too narrow, by our tests."], "values": {"mean_charges_e": {"Cs": 0.69, "K": 0.72, "Ga": 0.59, "As": -1.34}, "mean_basin_volumes_Å3": {"Cs": 41.5, "K": 21.0, "Ga": 17.0, "As": 40.9}}, "structure": {"cell": {"a": 7.59, "b": 15.682, "c": 6.826}, "sites": [["Cs", "8j", 0.2436, 0.3261, 0], ["K", "4a", 0, 0, 0.25], ["Ga", "4b", 0.5, 0, 0.25], ["As", "8j", 0.1796, 0.585, 0]], "relaxed_in": "r²SCAN+rVV10", "starting_structure": "a calculated one from the Alexandria database"}, "ground_state": {"method": "r²SCAN+rVV10", "program": "our DFT code", "energy_above_hull_meV_per_atom": 0, "magnetic_order": "none"}, "run_times": {"this_property": ["Our DFT code, r²SCAN+rVV10 single point with Bader charges (12 atoms, 96 k-points): 81 s on 4 vCPUs (Intel Xeon)."]}}